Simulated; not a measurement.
{"formula": "Ba2PuO3N", "space_group": "Immm", "property": "Bader charges", "method": {"name": "r²SCAN, with Bader's analysis of the density", "program": "our DFT code", "known_error": "In our tests on over 100 crystals, our DFT code's and VASP's mean charges of an element differed by 0.01 e in the median, and by about 0.3 e at most, in perchlorates, where our DFT code's match a calculation with all the electrons."}, "notes": ["A Bader charge is not an oxidation state: in a salt it's usually smaller, and in an alloy it also counts how the atoms share the space.", "Our own script averages the atoms' charges, and gives any maximum of the density on a bond between two like atoms of a non-metal or metalloid to those atoms.", "The values leave out spin–orbit coupling.", "The remaining notes are on the crystal's structure and ground state.", "A partly filled 5f shell has several states in r²SCAN, and a calculation can end in one that is up to 0.1 eV per atom above the lowest, with another gap and another ranking of the magnetic orders.", "r²SCAN puts the filled 5f levels of plutonium too high and the empty ones too low, so the real gap may be much wider than r²SCAN's, as it was by 1.5 to 2 eV in our tests of three dioxides.", "r²SCAN can choose the wrong magnetic order, or give one to a crystal that really has none."], "caution": "The crystal's structure or ground state is in some doubt; see the notes after the results.", "structure": {"cell": {"a": 4.193, "b": 4.424, "c": 13.649}, "sites": [["Ba", "4i", 0, 0, 0.3523], ["Pu", "2a", 0, 0, 0], ["O", "2d", 0.5, 0, 0.5], ["O", "4i", 0, 0, 0.1614], ["N", "2b", 0, 0.5, 0.5]], "relaxed_in": "r²SCAN", "starting_structure": "a calculated one from the Alexandria database"}, "values": {"mean_charges_e": {"Ba": 1.53, "Pu": 2.31, "O": -1.33, "N": -1.37}, "mean_basin_volumes_Å3": {"Ba": 25.1, "Pu": 14.6, "O": 16.0, "N": 13.9}}, "ground_state": {"method": "r²SCAN", "program": "our DFT code", "energy_above_hull_meV_per_atom": 12, "magnetic_order": "antiferromagnetic"}, "notes_on_the_results": {"notes": ["The remaining notes are on the crystal's structure and ground state.", "The ground state's moments on plutonium are the spins alone, without the orbital moments that spin–orbit coupling brings. The real moments on plutonium, and their order, may be quite different, or they may vanish."]}, "run_times": {"this_property": ["Our DFT code, r²SCAN single point with Bader charges (14 atoms, 144 k-points, spin-polarised): 2.8 min on 16 vCPUs (Intel Xeon)."]}}